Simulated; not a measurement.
{"series": "Knocking In, kicked with any ligands of its own, off bare amorphous InGaZnO₄, along the normal, after a modification (4 in the cell, or 3.4 per nm²)", "what_changes": "the modifier, and with it the site", "about": "These values are gathered from the members' own records, and the series may have further members that aren't given here. A pair of members is compared in the methods that have both. The methods disagree on it if two put it in opposite orders, each by more than any stated margin, and it's otherwise too close to tell if one is within that margin. Signs are counted likewise. A percentage is null where the mean size is within the margin. Agreement between methods doesn't show that they're right.", "quantities": [{"quantity": "the least kick that takes it off, in eV", "methods_and_checks": ["Molecular dynamics in r²SCAN in VASP, on few k-points, with each threshold found to within 3%. Where surfaces are compared, each has one site, chosen for its few bonds to the host, and beside a foreign atom if any is. It needn't be the easiest site. A group's atoms all get the same velocity, and the threshold for a recoil of just one of them could be quite different. A sample was searched again in other functionals. Three thresholds in r²SCAN were checked against electron-beam damage. A threshold's largest part is the energy to free an atom, which was checked by 24 elements' cohesive energies, without zero-point or spin–orbit terms. In r²SCAN those are a mean of 0.36 eV (6%) off, and the differences between elements 0.51 eV (25%), of which 94% have the right sign. The three thresholds meet the marks that were set beforehand, and those differences miss theirs, of 20%. Neither check has a surface of this sort, so it's unchecked."], "members": [{"member": "O replaced by 2 Br: InBr from atom 70, with 5 bonds to Br and O", "note": "InBr₂ leaves.", "r²SCAN": 8.65}, {"member": "O replaced by 2 Cl: InCl from atom 70, with 5 bonds to Cl and O", "note": "InCl₂ leaves. Its own record lists doubts.", "r²SCAN": 11.7}, {"member": "added HF: InF from atom 71, with 4 bonds to O", "note": "InF(OH) leaves. Its own record lists doubts.", "r²SCAN": 13.7}]}, {"quantity": "the frozen removal energy, in eV", "methods_and_checks": ["In VASP, on few k-points. The energy to take the kicked atoms far away with every atom frozen, theirs and the slab's, as single points on the r²SCAN structure. The slab and the free atoms are each neutral, and each the lowest that a few starting spins led to. The other methods start from r²SCAN's electronic states, and only rVV10 has long-range dispersion. Nothing relaxes, so it's more than a desorption energy. It can't be measured."], "members": [{"member": "O replaced by 2 Br: InBr from atom 70, with 5 bonds to Br and O", "r²SCAN": 6.59, "r²SCAN+rVV10": 7.02, "PBEsol": 6.28, "RPBE": 4.71, "HSE06": 6.7}, {"member": "O replaced by 2 Cl: InCl from atom 70, with 5 bonds to Cl and O", "note": "Its own record lists doubts.", "r²SCAN": 6.77, "r²SCAN+rVV10": 7.17, "PBEsol": 6.44, "RPBE": 4.79, "HSE06": 6.83}, {"member": "added HF: InF from atom 71, with 4 bonds to O", "note": "Its own record lists doubts.", "r²SCAN": 8.07, "r²SCAN+rVV10": 8.39, "PBEsol": 7.62, "RPBE": 5.97, "HSE06": 8.18}], "agreement": {"margin": 0.1, "all methods": {"on_each_member's_sign": {"agree": 3, "disagree": 0}, "on_each_pair's_order": {"agree": 2, "disagree": 0, "too_close_to_tell": 1}}, "r²SCAN+rVV10 against r²SCAN": {"on_each_member's_sign": {"agree": 3, "disagree": 0}, "on_each_pair's_order": {"agree": 3, "disagree": 0}, "mean_difference": 0.383, "mean_absolute_difference_as_percent_of_the_mean_size": 5.4, "mean_absolute_difference_in_changes_between_members_as_percent_of_their_mean_size": 7.4}, "PBEsol against r²SCAN": {"on_each_member's_sign": {"agree": 3, "disagree": 0}, "on_each_pair's_order": {"agree": 3, "disagree": 0}, "mean_difference": -0.363, "mean_absolute_difference_as_percent_of_the_mean_size": 5.1, "mean_absolute_difference_in_changes_between_members_as_percent_of_their_mean_size": 9.5}, "RPBE against r²SCAN": {"on_each_member's_sign": {"agree": 3, "disagree": 0}, "on_each_pair's_order": {"agree": 2, "disagree": 0, "too_close_to_tell": 1}, "mean_difference": -1.99, "mean_absolute_difference_as_percent_of_the_mean_size": 27.8, "mean_absolute_difference_in_changes_between_members_as_percent_of_their_mean_size": 14.9}, "HSE06 against r²SCAN": {"on_each_member's_sign": {"agree": 3, "disagree": 0}, "on_each_pair's_order": {"agree": 3, "disagree": 0}, "mean_difference": 0.0933, "mean_absolute_difference_as_percent_of_the_mean_size": 1.3, "mean_absolute_difference_in_changes_between_members_as_percent_of_their_mean_size": 3.4}}}]}